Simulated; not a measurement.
{"material": "amorphous B₅₂Si₃₅Ca₁₃ oxide", "family": "silicate glasses and oxynitrides", "design": {"base": "B", "second": "Ca", "second_percent": 13, "third": "Si", "third_percent": 35, "fourth": null, "fourth_percent": 0, "nitrogen": 0}, "nominal_atomic_percent": {"B": 19.92, "Ca": 4.98, "O": 61.69, "Si": 13.41}, "method": "One cell of this glass, which learned potentials quenched from the melt and DFT then relaxed. One cell's values scatter about the glass's. Springs kept the hot anions from pairing. So fast a quench leaves more disorder than a real glass has, and the composition may really crystallise or unmix. VASP then calculated the cells in r²SCAN+rVV10 at one k-point, without spin. A cell counts as relaxed if no force is over 0.15 eV/Å. A learned potential proposes how the ions follow a strain or a field, and directions in which it slides are pinned. That can leave one cell's modulus a fifth too high. The moduli are Voigt's averages, an upper bound. Neighbours are counted within 1.32 times the cation's usual distance to its three nearest anions, and their means are over the cations. The mean bond length averages each kind of bond's median. The formation energy is from the elements' crystals and molecules, whose runs had their own cutoff and k-meshes, with no correction. The electrons' responses are plain r²SCAN's. The spectrum is of independent electrons on a finer mesh, with the empty bands raised by HSE06's shift. Tauc's line is fitted where α is 30,000 to 200,000 per cm, and no gap is given where it ends well below the cells' lowest transitions. The index is at 633 nm, from ε∞ in a finite field, with that spectrum's dispersion.", "check_against_measurements": {"summary": "Against measurements on dense films and bulk glasses of oxides and oxynitrides, this method's mean error, and its root-mean-square error in a change, were: density 1% low and 5% (45 cases); Young's modulus 18% low and 21% (29 cases); index 1% high and 3% (34 cases); dielectric constant κ 3% low and 37% (76 cases); Tauc gap 13% low and 23% (31 cases, and 1 with no value). Over amorphous materials of all sorts, they were 1% high and 2% for 50 bond lengths, and 1% high and 13% for 53 coordination numbers. No formation energy or thermal conductivity was compared.", "properties": {"density": {"bar": "met", "least_change_taken_as_resolved": "12%"}, "Young's modulus": {"bar": "missed, with an error in a change of 21% (23% among films), against a bar of 11% and 64% for predicting no change", "least_change_taken_as_resolved": "26%"}, "refractive index": {"bar": "missed, with an error in a change of 4.1% among films, against a bar of 3.5% and 19% for predicting no change", "least_change_taken_as_resolved": "7%"}, "dielectric constant κ": {"bar": "missed, with an error in a change of 37% (45% among films), against a bar of 15% and 90% for predicting no change", "least_change_taken_as_resolved": "57%"}, "Tauc gap": {"bar": "missed, with an error in a change of 23%, against a bar of 9% and 39% for predicting no change", "least_change_taken_as_resolved": "26%"}, "mean bond length": {"bar": "missed, with an error in a change of 2.7% among films, against a bar of 2% and 22% for predicting no change", "least_change_taken_as_resolved": "4%"}, "mean coordination number": {"bar": "missed, with an error in a change of 13% (15% among films), against a bar of 10% and 69% for predicting no change", "least_change_taken_as_resolved": "17%"}}}, "atoms_in_the_cell": {"B": 20, "Ca": 5, "O": 63, "Si": 14}, "density_g_per_cm3": 2.332, "youngs_modulus_gpa": 46.575, "mean_coordination": 3.795, "mean_bond_length_angstrom": 1.683, "formation_energy_ev_per_atom": -2.819, "static_dielectric_constant": 5.046, "refractive_index": 1.536, "tauc_gap_ev": 6.997, "bulk_modulus_gpa": 34.293, "shear_modulus_gpa": 18.284, "electronic_dielectric_constant": 2.331, "hse06_gap_between_levels_at_gamma_ev": 6.077, "failures": [], "structure_from_the_learned_potential": {"cubic_cell_side_angstrom": 10.881, "positions_angstrom": {"B": [[10.297, 10.724, 1.773], [9.84, 5.043, 1.79], [9.076, 7.911, 5.54], [4.232, 6.637, 2.044], [8.41, 3.504, 3.286], [1.296, 8.29, 8.742], [2.697, 2.224, 9.371], [7.432, 1.887, 6.754], [5.143, 9.079, 9.189], [4.999, 8.366, 6.165], [5.834, 5.362, 0.647], [1.72, 1.714, 5.621], [5.285, 1.475, 5.77], [6.312, 4.149, 4.393], [6.999, 10.53, 9.827], [5.854, 9.987, 2.645], [1.123, 4.153, 2.214], [3.834, 0.5, 2.183], [4.86, 2.237, 3.519], [4.954, 10.462, 7.24]], "Ca": [[5.197, 2.103, 10.768], [0.115, 7.369, 0.718], [1.462, 10.635, 10.676], [7.492, 6.948, 2.834], [10.673, 9.002, 3.671]], "O": [[4.176, 5.332, 7.381], [1.72, 4.669, 7.896], [2.082, 0.6, 6.357], [8.266, 2.165, 3.547], [6.465, 2.138, 5.811], [8.927, 9.332, 5.52], [6.525, 0.3, 2.992], [1.952, 1.755, 4.29], [3.639, 6.573, 3.266], [1.785, 4.759, 3.234], [1.973, 7.502, 7.756], [10.829, 7.825, 9.025], [7.578, 4.439, 3.886], [10.23, 3.673, 7.925], [10.492, 0.151, 6.703], [5.454, 6.04, 1.861], [5.897, 4.805, 5.499], [4.56, 7.874, 9.461], [3.665, 8.35, 5.912], [8.335, 4.444, 9.608], [6.376, 9.29, 9.665], [9.188, 1.971, 9.58], [7.809, 2.928, 7.512], [8.454, 7.058, 9.239], [6.314, 8.782, 2.769], [6.655, 5.573, 8.02], [5.503, 3.417, 3.57], [9.42, 3.926, 2.495], [0.016, 9.492, 1.41], [2.474, 0.456, 1.996], [1.989, 8.198, 10.087], [1.066, 7.337, 2.82], [4.553, 1.491, 4.632], [1.873, 6.553, 5.209], [10.321, 0.753, 0.612], [7.85, 1.645, 1.061], [8.932, 9.427, 8.1], [9.122, 7.346, 4.351], [9.178, 6.152, 1.508], [4.385, 1.782, 2.304], [8.262, 10.436, 10.409], [4.541, 10.246, 2.134], [1.155, 9.05, 5.833], [7.947, 0.632, 6.808], [3.069, 1.291, 10.23], [4.445, 9.979, 8.409], [3.124, 5.745, 9.821], [6.613, 6.168, 10.712], [3.547, 7.232, 1.005], [0.15, 0.49, 2.937], [0.309, 4.922, 1.375], [4.815, 0.878, 6.906], [1.242, 2.814, 1.982], [6.448, 0.816, 9.548], [1.426, 2.211, 8.794], [5.512, 4.136, 0.402], [1.131, 2.785, 6.198], [1.294, 9.762, 8.377], [5.748, 7.239, 6.249], [8.969, 10.56, 2.392], [9.352, 7.275, 6.743], [5.598, 9.583, 6.378], [3.59, 3.274, 9.051]], "Si": [[2.185, 7.779, 6.192], [0.884, 3.311, 7.707], [9.398, 7.881, 8.257], [2.04, 6.351, 3.588], [8.858, 1.001, 10.811], [7.936, 0.917, 2.545], [3.193, 4.782, 8.531], [7.469, 5.801, 9.401], [1.067, 10.344, 6.875], [8.877, 3.249, 8.681], [9.022, 10.346, 6.789], [5.63, 5.714, 6.797], [3.338, 7.27, 10.289], [1.423, 1.44, 2.814]]}}, "structure_relaxed_by_dft": {"cubic_cell_side_angstrom": 10.898, "positions_angstrom": {"B": [[10.315, 10.734, 1.777], [9.861, 5.053, 1.792], [9.086, 7.939, 5.544], [4.239, 6.646, 2.058], [8.427, 3.512, 3.294], [1.309, 8.299, 8.756], [2.693, 2.216, 9.378], [7.443, 1.889, 6.77], [5.156, 9.082, 9.208], [5.005, 8.383, 6.168], [5.84, 5.376, 0.654], [1.73, 1.703, 5.621], [5.297, 1.474, 5.778], [6.322, 4.162, 4.409], [7.009, 10.544, 9.847], [5.855, 10.006, 2.648], [1.133, 4.164, 2.219], [3.838, 0.516, 2.169], [4.856, 2.255, 3.528], [4.971, 10.478, 7.251]], "Ca": [[5.182, 2.138, 10.749], [0.139, 7.369, 0.728], [1.453, 10.643, 10.684], [7.509, 6.988, 2.806], [10.704, 9.018, 3.678]], "O": [[4.18, 5.339, 7.397], [1.71, 4.67, 7.901], [2.098, 0.591, 6.364], [8.278, 2.17, 3.554], [6.487, 2.124, 5.811], [8.961, 9.367, 5.534], [6.535, 0.298, 2.995], [1.957, 1.741, 4.288], [3.647, 6.599, 3.284], [1.804, 4.772, 3.233], [1.995, 7.515, 7.77], [10.857, 7.834, 9.029], [7.59, 4.441, 3.897], [10.233, 3.655, 7.914], [10.523, 0.16, 6.735], [5.468, 6.059, 1.871], [5.923, 4.798, 5.534], [4.566, 7.885, 9.5], [3.668, 8.378, 5.911], [8.358, 4.458, 9.618], [6.394, 9.298, 9.682], [9.195, 1.978, 9.599], [7.792, 2.929, 7.547], [8.474, 7.07, 9.246], [6.294, 8.793, 2.796], [6.654, 5.593, 8.049], [5.498, 3.437, 3.592], [9.441, 3.935, 2.501], [0.009, 9.496, 1.411], [2.476, 0.47, 1.98], [1.995, 8.208, 10.105], [1.064, 7.346, 2.84], [4.561, 1.495, 4.639], [1.884, 6.56, 5.225], [10.343, 0.752, 0.613], [7.87, 1.645, 1.069], [8.955, 9.445, 8.119], [9.119, 7.382, 4.346], [9.199, 6.164, 1.504], [4.386, 1.799, 2.311], [8.278, 10.462, 10.421], [4.551, 10.279, 2.112], [1.151, 9.06, 5.854], [7.975, 0.641, 6.836], [3.07, 1.28, 10.237], [4.462, 9.973, 8.414], [3.112, 5.754, 9.825], [6.642, 6.171, 10.743], [3.541, 7.211, 1.008], [0.156, 0.481, 2.94], [0.318, 4.935, 1.378], [4.834, 0.879, 6.921], [1.243, 2.821, 1.99], [6.444, 0.812, 9.581], [1.419, 2.212, 8.799], [5.483, 4.161, 0.394], [1.136, 2.774, 6.201], [1.305, 9.776, 8.393], [5.74, 7.245, 6.26], [8.983, 10.58, 2.401], [9.366, 7.301, 6.749], [5.611, 9.599, 6.384], [3.582, 3.278, 9.06]], "Si": [[2.196, 7.793, 6.202], [0.876, 3.308, 7.704], [9.421, 7.896, 8.269], [2.05, 6.362, 3.602], [8.878, 1.008, 10.832], [7.946, 0.919, 2.555], [3.185, 4.788, 8.536], [7.487, 5.815, 9.419], [1.079, 10.363, 6.891], [8.885, 3.253, 8.692], [9.05, 10.373, 6.81], [5.638, 5.723, 6.815], [3.339, 7.271, 10.311], [1.423, 1.443, 2.814]]}}, "run_times": ["melt and quench on the learned potential PET-MAD-S 1.6 (with VASP's single points, to correct its pressure), 6 runs (99 to 102 atoms): 4,063 to 9,355 s each on 4 vCPUs (AMD EPYC, Intel Xeon).", "r²SCAN+rVV10 relaxation in VASP, 6 runs (99 to 102 atoms): 268 to 729 s each on 16 vCPUs (AMD EPYC, Intel Xeon).", "r²SCAN response to a field in VASP, 4 runs (99 to 102 atoms): 956 to 4,206 s each on 16 vCPUs (AMD EPYC, Intel Xeon).", "r²SCAN response to a field in VASP (again, by damped steps, as the Born charges had missed their sum rule), 3 runs (99 to 102 atoms): 1,601 to 2,351 s each on 16 vCPUs (AMD EPYC).", "r²SCAN+rVV10 force constants in VASP, 4 runs (99 to 102 atoms): 480 to 753 s each on 16 vCPUs (AMD EPYC, Intel Xeon).", "r²SCAN+rVV10 elastic constants in VASP, 6 runs (99 to 102 atoms): 873 to 1,437 s each on 16 vCPUs (AMD EPYC, Intel Xeon).", "HSE06 levels in VASP, 4 runs (99 to 102 atoms): 117 to 171 s each on 16 vCPUs (AMD EPYC, Intel Xeon).", "r²SCAN optical spectrum in VASP, 4 runs (99 to 102 atoms): 412 to 779 s each on 16 vCPUs (AMD EPYC)."]}